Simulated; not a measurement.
{"formula": "NbVCo2Sn2", "space_group": "Pm", "property": "effective masses", "method": {"name": "r²SCAN without spin–orbit coupling or phonons, as the bare bands' conductivity masses, averaged over each edge's carriers at 300 K", "program": "The DFT code and BoltzTraP2 26.3.1", "known_error": "We have no test on the edges of a gap that may lie between d levels, whose masses depend strongly on the functional."}, "notes": ["A carrier's mass is the harmonic mean over directions.", "The distance to the next band is the least at one k-point, among the states within 0.1 eV of the edge.", "Coordinates of k are in the reciprocal axes of the conventional cell.", "The remaining notes are on the crystal's structure and ground state.", "r²SCAN puts the magnetic metals Cr, Fe and Co too low in energy beside many of their compounds, so one that has been made can seem unstable, most of all where that element is among its competing phases.", "In an intermetallic compound, boride, carbide or silicide of a transition metal, the gap in r²SCAN can be too wide as well as too narrow."], "structure": {"cell": {"a": 8.271, "b": 4.14, "c": 12.409, "beta": 109.46}, "sites": [["Nb", "1a", 0, 0, 0], ["Nb", "1a", 0.2497, 0, 0.4989], ["Nb", "1a", 0.5015, 0, 0.0016], ["Nb", "1b", 0.1246, 0.5, 0.7487], ["V", "1a", 0.7507, 0, 0.5007], ["V", "1b", 0.376, 0.5, 0.2518], ["V", "1b", 0.6264, 0.5, 0.7509], ["V", "1b", 0.8758, 0.5, 0.2502], ["Co", "1a", 0.0577, 0, 0.6221], ["Co", "1a", 0.3161, 0, 0.1291], ["Co", "1a", 0.5656, 0, 0.6245], ["Co", "1a", 0.814, 0, 0.1296], ["Co", "1b", 0.1879, 0.5, 0.3724], ["Co", "1b", 0.441, 0.5, 0.8738], ["Co", "1b", 0.686, 0.5, 0.375], ["Co", "1b", 0.9334, 0.5, 0.8737], ["Sn", "1a", 0.1256, 0, 0.25], ["Sn", "1a", 0.3802, 0, 0.7489], ["Sn", "1a", 0.6275, 0, 0.2549], ["Sn", "1a", 0.8694, 0, 0.7475], ["Sn", "1b", 0.252, 0.5, 0.0032], ["Sn", "1b", 0.5055, 0.5, 0.5006], ["Sn", "1b", 0.7515, 0.5, 0.0026], ["Sn", "1b", 0.9931, 0.5, 0.4954]], "relaxed_in": "r²SCAN", "starting_structure": "a calculated one from the Open Quantum Materials Database"}, "values": {"electron_mass_mₑ": 0.63, "electron_masses_by_direction_mₑ": {"at 2° from the normal to the ab plane": 0.44, "along b": 0.76, "at 2° from a": 0.85}, "electron_density_of_states_mass_mₑ": 0.63, "effective_density_of_conduction_states_at_300_K_per_cm3": 1.3e+19, "conduction_bottom_at": "zone-boundary point k = (0, 0.5, 0.5)", "distance_to_the_next_conduction_band_eV": 0.06, "hole_mass_mₑ": 1.6, "hole_masses_by_direction_mₑ": {"at 3° from a": 1.4, "along b": 1.6, "at 3° from the normal to the ab plane": 1.8}, "hole_density_of_states_mass_mₑ": 2.7, "effective_density_of_valence_states_at_300_K_per_cm3": 1.1e+20, "valence_top_at": "zone-boundary point k = (0, 0.5, 0)", "distance_to_the_next_valence_band_eV": 0.0}, "ground_state": {"method": "r²SCAN", "program": "dft", "energy_above_hull_meV_per_atom": 17, "magnetic_order": "none"}, "run_times": {"this_property": ["r²SCAN single point with band energies, 6 runs (24 atoms, 60 k-points): from 46 s (bands at 44 k-points) to 5.4 min (bands at 320 k-points) on 16 vCPUs (Intel Xeon), summing to 19 min.", "BoltzTraP2, band interpolation and Boltzmann transport (24 atoms, 21 bands, 565 irreducible k-points): 24 s on 4 vCPUs (AMD EPYC).", "Together these used 5.0 vCPU-hours."]}}